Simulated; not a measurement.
{"what": "Modifying a surface, as before an etch: O replaced by 2 Br, on a rearranged form of bare monoclinic HfO₂(001)", "coverage": "3 exchanges in the cell, which is 2.8 per nm², or 3/4 for each (1×1) cell of the unreconstructed face", "series": "The coverage changes, through 1, 3 and 6 in the cell.", "method": "Plane-wave PAW DFT in our DFT code, with a smooth cutoff centred on 570 eV, a Γ-centred 2×2 mesh, a dipole correction, and Gaussian smearing of 0.02 eV, extrapolated to zero. Slabs and gases were relaxed in r²SCAN+rVV10. RPBE, rev-vdW-DF2 and HSE06 are single points on the r²SCAN+rVV10 structures and lattice, and of those only rev-vdW-DF2 has dispersion. The cell keeps the untreated lattice, so a modified layer can be strained. Energies have no zero-point, thermal or spin–orbit terms, and none is a barrier. Each slab's energy had a search for lower electronic states, spin-polarised ones included (a lighter one in HSE06). Each gas is the lowest of a few shapes, in each functional's own lowest spin, which needn't be the measured ground state.", "starting_surface": "Hf₃₂O₆₄, over 105.5 Å². The slab was cut from the bulk crystal, with 4 trilayers, of which the lowest is held. Its back is bare and relaxed. All that, and any count in its name, describes the surface as it was first made. A further search with nothing added, on learned potentials and then in DFT, found a rearranged form, which is the start here. Its energy against the first, in eV a cell, is -0.35 in r²SCAN+rVV10, -0.07 in RPBE and -0.15 in rev-vdW-DF2. Back bonds broken: 2 Hf–O. New ones: 2 Hf–O. A real surface needn't have this form.", "search": "Basin hopping with short anneals, on the learned potentials PET-MAD-XS and PET-MAD-S (1.6), which have no spin, tried 6,020 structures, with the added atoms on the surface, in its bonds and beneath it. From the lowest, 200 more were tried on another learned potential. The lowest from a search that began on the surface as it was first made was a start and a candidate too. The lowest structures on like materials and with other added elements were also tried here, first on a learned potential. The surface's own atoms could move, but none was added or lost beyond the exchange, which fixes only the net composition. A structure didn't count if a molecule had come off, if two like added atoms had bonded, if one lay among the held atoms, or if it stood over 6 Å above the starting top. DFT calculated 20 of them and relaxed 11, with PET-MAD-S choosing the optimiser's steps. The lowest in this cell needn't be the real surface's form, nor one that it can reach.", "known_errors": "This surface's values haven't been checked against measurements. On elemental metals, r²SCAN+rVV10 overbound 14 measured adatoms by a mean 12% of their bonds (0.41 eV), and RPBE erred by 5%. Against nine measured enthalpies of reactions among main-group gases, the bare electronic energies were off by a mean 2% (0.16 eV) in r²SCAN+rVV10, 8% in RPBE, 5% in rev-vdW-DF2 and 2% in HSE06. Against four of tungsten's fluorides, which also lack spin–orbit coupling, r²SCAN+rVV10 overbound by a mean 7% (0.9 eV). Removal energies haven't been checked against measurements, and aren't etch rates. They can jump by several eV between coverages, with how well the hole heals. Of about 1,600 whose remaining atoms another calculation also reached, a fifth were over 10% lower with the rest in its lowest known form. RPBE's removal energies can be far below the others'. In one test each on Si, TiN and HfO₂, relaxing the slabs in RPBE at its own volume raised them by 1, 5 and 19% (up to 0.65 eV), which closed under a fifth of that difference. A second search, twice as hard and from another seed, ended over 0.05 eV a cell above or below the first in 3 of 78 plain overlayers, and in 33 of 76 rebuilt layers. Those 33 differed by a median 3% of the mean reaction energy (0.04 eV), and four by over 10%. On the same structures and one k-point, VASP differed from our DFT code by a mean 0.7% in both 173 reaction energies (0.01 eV) and 100 removal energies (0.03 eV). Lower structures can still have been missed. A rebuilt layer's shift of levels depends on the structure that its search ended in, which all the methods share. In 76 such layers a second search moved it by a mean 22% (0.24 eV) in r²SCAN+rVV10, and by up to 2 eV, with a change of sign. It moved 78 plain overlayers' shifts by a mean 4%, and seven of those by 0.05 to 0.5 eV.", "lowest_structure_in_r²SCAN+rVV10": "Back bonds broken in the cell, besides those of the atoms that were exchanged: 4. Added atoms that lie beneath a neighbour: 0. Atoms other than H, N, O, S and halogens that lie over 1.2 Å from the starting places that they best match: 1 Hf (up to 1.8 Å). New bonds among the surface's own atoms: 3 Hf–O. These changes count from the rearranged start. Of the back bonds of the surface as it was first made it breaks fewer (2), so some may only undo that rearrangement.", "reaction_energies_eV (negative is downhill)": [{"reaction": "O(surface) + 2 HBr(g) → 2 Br(surface) + H₂O(g)", "mean_from_the_starting_surface": {"r²SCAN+rVV10": -1.96, "RPBE": -0.91, "rev-vdW-DF2": -1.66, "HSE06": -1.56}, "methods_on_its_sign": "they agree", "mean_from_1_to_3_in_the_cell": {"r²SCAN+rVV10": -1.39, "RPBE": -0.35, "rev-vdW-DF2": -1.11, "HSE06": -1.03}}, {"reaction": "O(surface) + Br₂(g) → 2 Br(surface) + 1/2 O₂(g)", "mean_from_the_starting_surface": {"r²SCAN+rVV10": -0.53, "RPBE": 0.5, "rev-vdW-DF2": -0.12, "HSE06": -0.03}, "methods_on_its_sign": "they disagree, though the two with dispersion agree"}], "taking_off_an_atom": {"about": "The energy to take one atom of the surface into the gas, alone or with ligands from within 5 Å. PET-MAD-S ranked up to 12 unlike atoms that have enough within that reach, mostly with only their own and the nearest others, and DFT relaxed what the easiest of those left behind. That had no further search, so each value is an upper bound on its reaction's energy in this cell. A lone atom was taken from a modified site. Bonds and moves are net changes, since a like atom can drop into the hole. Only these products were tried.", "from_this_surface": [{"leaves_as": "HfBr₄(g)", "its_unpaired_electrons_in_r²SCAN+rVV10": 0, "energy_eV": {"r²SCAN+rVV10": 4.68, "RPBE": 1.52, "rev-vdW-DF2": 3.97, "HSE06": 3.21}, "methods_on_the_sign": "they agree", "bonds_cut": {"Hf–O": 3, "Hf–Br": 6}, "net_bonds_gained_by_the_rest": {"Hf–O": 3}, "its_ligands": "It had 2 of its 4 ligands, and took 2 from other atoms.", "atoms_tried": 4, "largest_move_of_the_rest_Å": 1.64}]}, "the_modified_layer": {"about": "All in r²SCAN+rVV10, as means over each group. For the surface's own atoms, two numbers are the values before and after the modification. Bonds are judged by distance. A back bond joins two of the starting surface's atoms, other than H and terminal groups, and counts as broken once it's 25% longer or another atom has gone into it. ICOHP (more negative for a stronger covalent bond, and not a bond energy) and the bond order ICOBI come from our DFT code's own, still provisional projection, and compare only between bonds of the same elements. Bader's charges are left out where their basins are in doubt. Löwdin's depend on the projection, and show only trends.", "added_atoms": [{"atoms": "4 Br, bonded to 2 Hf", "height_over_those_Å": 1.97, "Bader_charge_e": -0.64, "Löwdin_charge_e": -0.24, "Br–Hf": {"length_Å": 2.739, "range_Å": [2.66, 2.85], "ICOHP_eV": -3.13, "ICOBI": 0.52}}, {"atoms": "1 Br, bonded to 1 Hf", "height_over_those_Å": 2.46, "Bader_charge_e": -0.62, "Löwdin_charge_e": -0.3, "Br–Hf": {"length_Å": 2.506, "ICOHP_eV": -5.2, "ICOBI": 0.99}}, {"atoms": "1 Br, bonded to 3 Hf", "height_over_those_Å": 1.08, "Bader_charge_e": -0.67, "Löwdin_charge_e": -0.25, "Br–Hf": {"length_Å": 2.91, "range_Å": [2.73, 3.04], "ICOHP_eV": -2.23, "ICOBI": 0.35}}], "lowest_and_highest_added_atom_over_the_starting_top_Å": [0.26, 2.62], "mean_distance_to_the_nearest_like_added_atom_Å": {"Br": 3.46}, "the_surface's_atoms": [{"atoms": "2 Hf, bonded to 1 Br of the added atoms", "rise_Å": -0.15, "Bader_charge_e": [2.66, 2.64], "change_of_Löwdin_charge_e": -0.08, "back_bonds_an_atom": {"before": 6.0, "kept": 5.5, "lost_in_the_exchange": 0.5}, "kept_back_bonds": {"to": "O", "length_Å": [2.13, 2.101], "ICOHP_eV": [-4.81, -4.99], "ICOBI": [0.595, 0.602]}}, {"atoms": "5 Hf, bonded to 2 Br of the added atoms", "rise_Å": 0.19, "Bader_charge_e": [2.65, 2.6], "change_of_Löwdin_charge_e": -0.14, "back_bonds_an_atom": {"before": 5.4, "kept": 3.6, "broken": 0.8, "lost_in_the_exchange": 1.0, "new": {"O": 0.6}}, "kept_back_bonds": {"to": "O", "length_Å": [2.116, 2.11], "ICOHP_eV": [-4.86, -5.02], "ICOBI": [0.601, 0.628]}}], "broken_back_bonds_in_the_cell": 4}, "levels_eV": {"about": "The edges are the highest filled and lowest empty levels on the mesh, from the vacuum over the top face. The whole slab's are often states of its untreated back, so the upper half's take only levels with a third or more of their weight above about the starting slab's middle, and can jump by 1 eV or more as a level crosses that share. They are a thin slab's, which may be surface states, and aren't the bulk's ionisation energy or electron affinity.", "edges": {"r²SCAN+rVV10": {"before": {"whole_slab": [-7.71, -3.46], "upper_half": [-8.09, -3.24]}, "after": {"whole_slab": [-7.5, -3.55], "upper_half": [-7.5, -3.51]}}, "HSE06": {"before": {"whole_slab": [-8.45, -3.1], "upper_half": [-8.83, -2.92]}, "after": {"whole_slab": [-7.99, -3.16], "upper_half": [-7.99, -3.12]}}}, "rise_of_the_vacuum_level_over_the_held_atoms'_potential": {"r²SCAN+rVV10": 0.09, "RPBE": 0.13, "rev-vdW-DF2": 0.03, "HSE06": 0.05}}, "other_structures": {"others_that_r²SCAN+rVV10_relaxed_to_within_0.01_to_0.2_eV_a_cell": 2, "some_with_other_sites_or_bonds (which needn't be the next lowest)": [{"r²SCAN+rVV10_energy_above_this_one_eV_a_cell": 1.1, "added_atoms": "6 Br bonded to 2 Hf. Broken bonds of the surface's own: 0."}]}, "structure": {"about": "Relaxed in r²SCAN+rVV10, in Cartesian Å, and without its 56 deepest atoms.", "cell": [[10.179, 0.0, 0.0], [0.0, 10.368, 0.0], [0.0, 0.0, 29.0]], "added": ["Br 0.37 6.16 14.64", "Br 8.21 8.68 12.93", "Br 3.29 8.87 12.93", "Br 7.81 1.83 12.73", "Br 3.02 1.91 12.69", "Br 7.70 5.47 12.28"], "others": ["Hf 0.24 5.72 12.18", "O 2.18 6.33 11.88", "O 0.73 3.93 11.80", "O 5.14 4.27 11.69", "O 0.59 9.60 11.35", "O 5.88 9.57 11.23", "Hf 9.03 0.09 11.04", "Hf 4.22 0.10 11.01", "Hf 3.77 5.46 10.98", "Hf 6.52 3.22 10.77", "Hf 1.68 8.12 10.70", "Hf 6.80 7.87 10.65", "Hf 1.58 2.70 10.55", "O 0.03 6.89 10.52", "O 5.07 6.85 10.42", "O 5.20 1.74 10.35", "O 10.15 1.60 10.34", "O 8.37 9.02 9.78", "O 3.09 3.96 9.77", "O 3.30 9.15 9.74", "O 8.11 3.79 9.58", "O 7.88 1.11 9.46", "O 2.82 1.27 9.46", "O 2.78 6.49 9.32", "O 7.74 6.55 9.29", "O 5.71 3.82 8.98", "O 0.79 3.54 8.86", "O 0.94 8.67 8.83", "O 6.00 8.65 8.83", "Hf 9.40 7.50 8.54", "Hf 9.26 2.38 8.51", "Hf 4.33 2.40 8.49", "Hf 4.33 7.56 8.42", "Hf 7.18 10.11 8.09", "Hf 7.21 4.98 8.07", "Hf 2.07 10.16 8.06", "Hf 2.05 4.95 8.05"]}, "run_times": ["r²SCAN+rVV10 relaxation of the starting surface in our DFT code, with other functionals' single points, 2 runs (96 atoms): 621 to 896 s each on 16 vCPUs (AMD EPYC).", "r²SCAN+rVV10 relaxations of a gas in our DFT code, with other functionals' single points, 5 runs (2 to 5 atoms): 143 to 800 s each on 8 vCPUs (AMD EPYC).", "r²SCAN+rVV10 relaxations with the treatment undone, in our DFT code (96 atoms): 288 s on 16 vCPUs (Intel Xeon 6975P-C).", "HSE06 single points in our DFT code, from r²SCAN+rVV10's states, 2 runs (96 to 99 atoms): 2,019 to 3,587 s each on 32 vCPUs (AMD EPYC 9755, Intel Xeon).", "basin hopping on the learned potentials PET-MAD-XS and PET-MAD-S (1.6), 3 runs (99 atoms): 907 to 1,660 s each on 16 vCPUs (AMD EPYC).", "random changes to structures, with no calculation: 9 s on 4 vCPUs (AMD EPYC).", "relaxations with a learned potential, and not DFT, 3 runs (99 atoms): 2 to 20 s each on one shared H100.", "r²SCAN+rVV10 relaxations of a coverage's candidates in our DFT code, with other functionals' single points (99 atoms): 2,535 s on 16 vCPUs (AMD EPYC).", "r²SCAN+rVV10 relaxations of the surfaces that products leave behind, in our DFT code, with other functionals' single points (94 atoms): 944 s on 16 vCPUs (AMD EPYC)."]}